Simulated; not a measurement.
{"formula": "AlP", "space_group": "F-43m", "property": "the electronic and static permittivities, Born charges and optical vibrations at Γ", "method": {"name": "the dielectric response, starting from the crystal as relaxed in r²SCAN+rVV10", "program": "our DFT code", "run_in": "r²SCAN+rVV10", "as_run": ["Our DFT code calculated the response to a field by perturbation theory in r²SCAN, and the vibrations at Γ from displacements in r²SCAN+rVV10, for the relaxed crystal."], "by_quantity": ["birefringence: r²SCAN, of the electrons alone, at long wavelengths; in size", "electronic permittivity: r²SCAN", "refractive index: r²SCAN, of the electrons alone, at long wavelengths"], "in_general": "Perturbation theory gives the electronic permittivity and, except in most magnets, the Born charges. Where it can't take the ground state's functional, another stands in. Harmonic vibrations give the ions' part. Against measurements, r²SCAN's electronic permittivity was typically 5% off (HSE06's 2%), at worst 31% high or 66% low, and the top frequency 3%. Across 120 crystals, r²SCAN's static permittivity was typically 4% off below 20, and 21% above. Our DFT code gives the electrons' response and force constants. A repeat uses VASP. Our own scripts take slopes where runs give only forces or Berry phases, impose symmetry and sum rules, find the modes, and apply Gonze and Lee's formulas."}, "notes": ["Our DFT code calculated the response to a field by perturbation theory in r²SCAN, and the vibrations at Γ from displacements in r²SCAN+rVV10, for the relaxed crystal."], "structure": {"cell": {"a": 5.47}, "sites": [["Al", "4a", 0, 0, 0], ["P", "4c", 0.25, 0.25, 0.25]], "relaxed_in": "r²SCAN+rVV10", "starting_structure": "a measured one from the Crystallography Open Database"}, "values": {"electronic_permittivity": "7.32 (in r²SCAN)", "static_permittivity": 9.5, "refractive_index": "2.706 (in r²SCAN)", "birefringence": "0 (in r²SCAN)", "lowest_optical_vibration_at_Γ_in_cm⁻¹": 442, "highest_vibration_at_Γ_without_the_longitudinal_shift_in_cm⁻¹": 442, "highest_vibration_at_Γ_with_the_longitudinal_shift_in_cm⁻¹": 503}, "notes_on_the_results": {"notes": ["Electronic permittivity ε∞, with the ions held: 7.32. Well below the gap and above the vibrations, the mean gives a refractive index of 2.706.", "Born charges in e, as means over directions: Al +2.24, P −2.24.", "Static permittivity, with the ions free and the cell held: 9.47. The ions' part comes from the vibration at 442 cm⁻¹, whose kinetic energy is 53% Al and 47% P.", "Optical vibrations at Γ, without the longitudinal shift, in cm⁻¹: 442* (×3). Those marked * are infrared-active. With the field that a long polar wave brings, the highest frequency in any direction is 503 cm⁻¹."]}, "run_times": {"this_calculation": ["Our DFT code, r²SCAN+rVV10 finite-difference Γ-point phonons with their ground state (2 atoms, 6×6×6 k-mesh): 10 s on 4 vCPUs (Intel Xeon).", "Our DFT code, r²SCAN DFPT permittivity and Born charges with their ground state (2 atoms, 6×6×6 k-mesh, 6×6×6 k-mesh for the field's response in a reduced basis): 8 s on 4 vCPUs (Intel Xeon).", "Together these used 72 vCPU-seconds."]}}